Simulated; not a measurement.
{"formula": "CaScInGa", "space_group": "P4mm", "property": "orbital make-up of the electronic states", "method": {"name": "r²SCAN, with Löwdin's projections of the states", "program": "our DFT code", "known_error": "In our tests on 61 crystals, our DFT code and VASP agreed within 0.05 eV on a centre and 1 point on a share nine times in ten, but another choice of orbitals often changes a share by 10 to 60% of itself, and typically moves a centre by 0.1 eV, or by 0.3 for an early metal's d and 0.7 for a metal's p."}, "notes": ["Our DFT code projects the states on free atoms' orbitals, made orthogonal by Löwdin's method, and our own script averages over energy, so counts and shares are approximate.", "A shell's centre is the mean energy of the middle 80% of its filled states, over all its element's atoms, and its marks are the means around their 10% and 90% points. Its count includes its share of the bonds, so a formally empty shell has one too.", "Energies are from the Fermi level, and states are counted down to −17 eV. A shell may have gaps between its marks, so its centre is a mean and needn't be a level. Weight in a distant band can pull a mark far out, and the centre too.", "Densities of states are of both spins, and are converged to about 5%, except beside narrow peaks and in dips. Those at the Fermi level are averaged over about 0.1 eV, so beside a steep edge they take in its tail.", "The rest of the states lies in shells that aren't named, such as most elements' outer s, or in no orbital, as between the atoms. Most metals' empty p shells aren't projected on, so their neighbours' counts and shares take in part of that weight.", "The empty d shell of Ca is projected on for the shares, and not for the counts.", "The d shells of Ca and Sc are wide enough to take in part of the neighbours' states, so their weight in the filled states and at the Fermi level can be too high.", "These states are calculated without spin–orbit coupling, which would split In 5p."], "values": {"filled_shells": {"Sc 3d": {"electrons_per_atom": 1.9, "centre_eV": -1.78, "lower_mark_eV": -5.5, "upper_mark_eV": -0.2}, "In 5s": {"electrons_per_atom": 1.3, "centre_eV": -5.65, "lower_mark_eV": -7.5, "upper_mark_eV": -2.4}, "In 5p": {"electrons_per_atom": 2.6, "centre_eV": -2.22, "lower_mark_eV": -5.7, "upper_mark_eV": -0.6}, "Ga 4s": {"electrons_per_atom": 1.4, "centre_eV": -6.28, "lower_mark_eV": -7.9, "upper_mark_eV": -3.0}, "Ga 4p": {"electrons_per_atom": 2.6, "centre_eV": -2.09, "lower_mark_eV": -5.1, "upper_mark_eV": -0.6}}, "states_at_the_fermi_level_per_eV_per_atom": 0.49, "mean_states_per_eV_per_atom_in_ranges_from_the_fermi_level": {"−1.5 to 0 eV": 0.49, "−0.3 to 0 eV": 0.53, "0 to 0.3 eV": 0.5, "0 to 1.5 eV": 0.83}, "shares_at_the_fermi_level_percent": {"Sc 3d": 43, "Ga 4p": 18, "In 5p": 16, "Ca 3d": 15, "In 5s": 2, "Ga 4s": 2, "the rest": 4}, "states_at_the_fermi_level_per_eV_per_atom_of_its_element": {"Ca 3d": 0.29, "Sc 3d": 0.84, "In 5s": 0.042, "In 5p": 0.32, "Ga 4s": 0.038, "Ga 4p": 0.35}}, "structure": {"cell": {"a": 3.538, "c": 7.391}, "sites": [["Ca", "1a", 0, 0, 0], ["Sc", "1a", 0, 0, 0.4641], ["In", "1b", 0.5, 0.5, 0.7092], ["Ga", "1b", 0.5, 0.5, 0.2626]], "relaxed_in": "r²SCAN", "starting_structure": "a calculated one from the Alexandria database"}, "ground_state": {"method": "r²SCAN", "program": "our DFT code", "energy_above_hull_meV_per_atom": 91, "magnetic_order": "none"}, "notes_on_the_results": {"notes": ["Within 1.5 eV of the Fermi level the density of states, per eV and atom and averaged over about 0.1 eV, is highest (1.58) at +1.10 eV. It stays above half of that from +0.73 to +1.33 eV. Within 1.5 eV of the Fermi level it is lowest (0.40) at −0.70 eV."]}, "run_times": {"this_property": ["Our DFT code, r²SCAN single point with density of states, 2 runs (4 atoms, 500 k-points, 3,249-point k-mesh for the density of states): 33 to 35 s each on 4 vCPUs (Intel Xeon).", "Of these, the runs added for the analysis of the shells (methods run: r²SCAN) used 2.2 vCPU-minutes.", "Of these, the runs added for the analysis of the Fermi level (methods run: r²SCAN) used 2.3 vCPU-minutes.", "A calculation may also rest on runs that weren't added for it."]}}